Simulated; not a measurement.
{"formula": "Ca2Ge", "space_group": "Pnma", "property": "the gap in a hybrid that is tuned to an exact condition in this crystal", "method": {"name": "an optimally tuned hybrid, starting from the crystal as relaxed in r²SCAN", "program": "Our DFT code; Quantum ESPRESSO 7.5 and the patched development version 8.0dev_s227 for the tuning; Wannier90 4.0.3", "run_in": "an optimally tuned hybrid with spin–orbit coupling", "in_general": "It is a PBE-based variant of Wing et al.'s hybrid (arXiv:2012.03278). Exact exchange has a share 1/ε∞ at long range. At short range it is tuned until removing an electron from a valence Wannier function costs its level's depth. Elements beyond Ni bring spin–orbit coupling. On 16 simple solids' measured cells, ours missed measured gaps by 0.13 eV on average, 0.4 at worst, allowing for omitted zero-point motion. Quantum ESPRESSO gives the energies, Wannier90 the function, pydefect the images' term and our DFT code the bands. Our own scripts find the share and the function's level and spread, and take spin–orbit coupling and off-mesh edges from a simpler hybrid.", "caveats": ["With r²SCAN's permittivity in place of a hybrid's, this version's gaps lay 0.1 eV under the published method's on average in 16 solids, and 0.3 eV under at most.", "This is the usual orthorhombic Ca₂Ge. A hexagonal structure has also been reported, whose bonds are implausible."]}, "notes": ["The crystal as relaxed in r²SCAN was calculated, with no atom moved, in a hybrid based on PBE whose share of exact exchange changes smoothly with the distance between electrons, from one value to another, and is half-way at 1.3 Å. That distance, set by a range parameter of 0.2 per bohr, is held fixed. Quantum ESPRESSO and Wannier90 tuned the share, and our DFT code gave the bands.", "The share at short range was tuned on a Wannier function of the topmost isolated valence bands (3 per formula unit), the one whose mean level was highest in a first trial. Its centre is at Ge, and its spread is 4.86 Å²."], "structure": {"cell": {"a": 7.654, "b": 4.832, "c": 9.015}, "sites": [["Ca", "4c", 0.0188, 0.25, 0.1768], ["Ca", "4c", 0.1531, 0.25, 0.5757], ["Ge", "4c", 0.2536, 0.25, 0.8966]], "relaxed_in": "r²SCAN", "starting_structure": "a calculated one from the Materials Project"}, "values": {"band_gap_by_the_optimally_tuned_hybrid_in_eV": 0.71, "excess_of_the_least_direct_gap_over_the_band_gap_by_the_optimally_tuned_hybrid_in_eV": 0, "tuned_share_of_exact_exchange_at_short_range_in_%": 18.2, "spread_of_the_Wannier_function_that_it's_tuned_on_in_Å²": 4.86}, "notes_on_the_results": {"notes": ["At long range the share is 7.8%, the inverse of the electronic permittivity, which by perturbation theory in r²SCAN is 12.8, the mean of the principal values 12.2, 12.6 and 13.6.", "In exact theory, taking an electron out of the highest filled level costs just that level's depth. A solid's bands are too spread out to show whether a hybrid obeys this, so it is asked of the function. In a cell of 48 atoms, with 0.15 eV added for the hole's periodic images, taking the electron out cost 0.01 eV less than the depth at a share of 19%, and 0.04 eV less than the depth at a share of 23%. A straight line through those gives the tuned share, 18.2%. An error of a tenth in the images' term would move that by 1.8 points.", "Band gap in the tuned hybrid, with spin–orbit coupling: 0.71 eV, direct, at Γ. Without the coupling the band gap is 0.72 eV. The change that the coupling makes was found on a coarser k-mesh."]}, "run_times": {"this_calculation": ["Our DFT code, r²SCAN DFPT permittivity and Born charges with their ground state (12 atoms, 120 k-points, further k-points of its own for the field's response): 92 s on 16 vCPUs (Intel Xeon).", "pydefect, image-charge correction: 3 s on 4 vCPUs (Intel Xeon).", "Our DFT code, PBE-based global hybrid single point, 2 runs (12 atoms): 21 s (18 k-points) and 62 s (54 k-points) on 16 vCPUs (AMD EPYC).", "Our DFT code, PBE-based global hybrid single point with band energies, 2 runs (12 atoms): 90 s (18 k-points, bands at 5 k-points) and 1.8 min (54 k-points, bands at 6 k-points) on 16 vCPUs.", "Our DFT code, range-separated hybrid single point, 2 runs (12 atoms): 51 s (54 k-points) and 68 s (18 k-points) on 16 vCPUs.", "Our DFT code, r²SCAN+SOC single point with band energies (12 atoms, 54 k-points, with a search for the band edges over many further k-points): 21 s on 16 vCPUs (Intel Xeon).", "Our DFT code, PBE-based global hybrid+SOC single point (12 atoms, 18 k-points): 4.2 min on 16 vCPUs (AMD EPYC)."]}}